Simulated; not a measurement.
{"formula": "ScMgAuSn", "space_group": "Pmmm", "property": "relaxed structure and formation energy", "method": {"name": "r²SCAN", "program": "dft", "known_error": "On alloys and other crystals with few anions or none in our tests, it missed measured formation enthalpies by 0.05 eV per atom and volumes by 1.5% on average. Its competing phases and elements may have used any of our builds. Put on one zero, their energies agreed within 0.13 meV per atom in nine of ten, but about one magnetic run in fifty ended in another state."}, "notes": ["A learned potential took the relaxation's first steps, and DFT finished it. No distortion of lower symmetry was looked for, except any that an order of spins or orbitals brings, so the crystal may be unstable against one.", "The values with spin–orbit coupling rest on a further run, with no atom moved. All the others leave it out.", "The hull is built from a list of measured and predicted phases of these elements, in the same method. Most of those were relaxed by a learned potential and then loosely by DFT, which in a few left the potential's cell as it was.", "In our tests the cohesive energies of 22 transition metals missed by 0.4 eV per atom on average, and a compound carries its elements' errors in proportion.", "The states at the Fermi level are averaged over about 0.1 eV.", "The formation energy is relative to hcp Sc (ferromagnetic in r²SCAN, unlike the real metal; the moments lower that metal by about 40 meV per Sc atom), hcp Mg, fcc Au and grey Sn.", "Our list of phases has no other structure of this formula, so none was compared.", "r²SCAN puts grey tin, the reference for Sn, about 0.1 eV per atom too far below white tin, the metal (against the real difference in Mehl et al., arXiv:2010.07168). So a metal's formation energy can be about 0.1 eV too high for each Sn atom, as our fit to measured intermetallics also finds, with a wide scatter. That changes its energy above the hull only where elemental Sn is a competing phase."], "values": {"formation_energy_eV_per_atom": -0.588, "energy_above_hull_meV_per_atom": 100, "cohesive_energy_eV_per_atom": 3.69, "band_gap_eV": 0.0, "states_at_fermi_level_per_eV_per_atom": 0.38, "unenhanced_sommerfeld_coefficient_mJ_per_K2_per_mol_of_atoms": 0.9, "density_g_per_cm3": 7.95, "volume_Å3_per_atom": 20.1, "magnetic_order": "none", "formation_energy_with_spin_orbit_eV_per_atom": -0.596, "band_gap_with_spin_orbit_eV": 0.0, "states_at_fermi_level_with_spin_orbit_per_eV_per_atom": 0.38, "dimensions_of_bonding": 3, "is_polar": false, "nearest_neighbours_Å": {"Mg–Au": 2.98, "Sc–Sn": 2.98}, "neighbours": {"Sc": "4 Sn at 2.98 Å, 4 Au at 3.05 Å and 4 Mg at 3.15 Å", "Mg": "4 Au at 2.98 Å, 4 Sn at 3.05 Å and 4 Sc at 3.15 Å [cuboctahedron]", "Au": "4 Mg at 2.98 Å, 4 Sc at 3.05 Å and 4 Sn at 3.15 Å [cuboctahedron]", "Sn": "4 Sc at 2.98 Å, 4 Mg at 3.05 Å and 4 Au at 3.15 Å [cuboctahedron]"}, "lowest_mixture_of_other_formulas": [{"formula": "ScAuSn", "space_group": "F-43m", "share_of_atoms": 0.525, "formation_energy_eV_per_atom": -0.852, "structure_is_from": "the Materials Project"}, {"formula": "Mg3Au", "space_group": "P6_3cm", "share_of_atoms": 0.3, "formation_energy_eV_per_atom": -0.434, "structure_is_from": "the Materials Project"}, {"formula": "Sc6Sn5", "space_group": "Ibam", "share_of_atoms": 0.138, "formation_energy_eV_per_atom": -0.729, "structure_is_from": "the Materials Project"}, {"formula": "Mg2Sn", "space_group": "Fm-3m", "share_of_atoms": 0.037, "formation_energy_eV_per_atom": -0.26, "structure_is_from": "the Materials Project"}], "energy_above_that_mixture_meV_per_atom": 100}, "structure": {"cell": {"a": 4.054, "b": 4.357, "c": 4.552}, "sites": [["Sc", "1a", 0, 0, 0], ["Mg", "1g", 0, 0.5, 0.5], ["Au", "1d", 0.5, 0, 0.5], ["Sn", "1f", 0.5, 0.5, 0]], "relaxed_in": "r²SCAN", "before_relaxation": {"source": "a calculated one from the Alexandria database", "space_group": "Pmmm", "cell": {"a": 4.054, "b": 4.383, "c": 4.613}, "sites": [["Sc", "1a", 0, 0, 0], ["Mg", "1g", 0, 0.5, 0.5], ["Au", "1d", 0.5, 0, 0.5], ["Sn", "1f", 0.5, 0.5, 0]]}}, "notes_on_the_results": {"notes": ["No lower state came from starting with parallel or opposed spins."]}, "run_times": {"relaxation_and_ground_state": ["The learned potential PET-MAD, first guess at the structure, which DFT may not use (4 atoms): 11 s on 4 vCPUs (AMD EPYC).", "r²SCAN single point, 12 runs: from 6 s (4 atoms, 384 k-points, light settings) to 16 s (8 atoms, 192 k-points, spin-polarised, light settings) on 4 vCPUs (AMD EPYC), summing to 2.1 min.", "r²SCAN relaxation (4 atoms, 490 k-points, 5 steps): 14 s on 4 vCPUs (AMD EPYC).", "r²SCAN relaxation (4 atoms, 2,640 k-points, 5 steps): 17 s on 16 vCPUs (AMD EPYC).", "r²SCAN single point with band energies (4 atoms, 560 k-points, bands at 452 k-points): 13 s on 4 vCPUs (AMD EPYC).", "r²SCAN single point with density of states (4 atoms, 2,000 k-points): 24 s on 4 vCPUs (AMD EPYC).", "r²SCAN+SOC single point with density of states (4 atoms, 2,000 k-points): 28 s on 16 vCPUs (AMD EPYC).", "Together these used 25 vCPU-minutes."]}}